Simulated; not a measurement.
{"formula": "Sr3Pd2Sn2", "space_group": "Pbcm", "property": "orbital make-up of the electronic states", "method": {"name": "r²SCAN, with Löwdin's projections of the states", "program": "our DFT code", "known_error": "In our tests on 61 crystals, our DFT code and VASP agreed within 0.05 eV on a centre and 1 point on a share nine times in ten, but another choice of orbitals often changes a share by 10 to 60% of itself, and typically moves a centre by 0.1 eV, or by 0.3 for an early metal's d and 0.7 for a metal's p."}, "notes": ["Our DFT code projects the states on free atoms' orbitals, made orthogonal by Löwdin's method, and our own script averages over energy, so counts and shares are approximate.", "A shell's centre is the mean energy of the middle 80% of its filled states, over all its element's atoms, and its marks are the means around their 10% and 90% points. Its count includes its share of the bonds, so a formally empty shell has one too.", "Energies are from the Fermi level, and states are counted down to −12 eV, or −17 for Sn 5s and Sn 5p. A shell may have gaps between its marks, so its centre is a mean and needn't be a level. Weight in a distant band can pull a mark far out, and the centre too.", "Densities of states are of both spins, and are converged to about 5%, except beside narrow peaks and in dips. Those at the Fermi level are averaged over about 0.1 eV, so beside a steep edge they take in its tail.", "The rest of the states lies in shells that aren't named, such as most elements' outer s, or in no orbital, as between the atoms. Most metals' empty p shells aren't projected on, so their neighbours' counts and shares take in part of that weight.", "The empty d shell of Sr is projected on for the shares, and not for the counts.", "The d shell of Sr is wide enough to take in part of the neighbours' states, so its weight at the Fermi level can be too high.", "These states are calculated without spin–orbit coupling, which would split Sn 5p."], "structure": {"cell": {"a": 6.136, "b": 8.913, "c": 14.346}, "sites": [["Sr", "4d", 0.1529, 0.2489, 0.25], ["Sr", "8e", 0.3534, 0.6062, 0.5995], ["Pd", "8e", 0.1162, 0.5307, 0.0868], ["Sn", "4c", 0.1328, 0.25, 0], ["Sn", "4d", 0.3341, 0.5975, 0.25]], "relaxed_in": "r²SCAN", "starting_structure": "a calculated one from the Alexandria database"}, "values": {"filled_shells": {"Pd 4d": {"electrons_per_atom": 9.5, "centre_eV": -2.97, "lower_mark_eV": -3.8, "upper_mark_eV": -2.1}, "Sn 5s": {"electrons_per_atom": 1.6, "centre_eV": -7.27, "lower_mark_eV": -8.1, "upper_mark_eV": -3.7}, "Sn 5p": {"electrons_per_atom": 3.7, "centre_eV": -1.83, "lower_mark_eV": -3.9, "upper_mark_eV": -0.4}}, "states_at_the_fermi_level_per_eV_per_atom": 0.36, "mean_states_per_eV_per_atom_in_ranges_from_the_fermi_level": {"−1.5 to 0 eV": 0.54, "−0.3 to 0 eV": 0.47, "0 to 0.3 eV": 0.38, "0 to 1.5 eV": 0.46}, "shares_at_the_fermi_level_percent": {"Sn 5p": 43, "Sr 4d": 30, "Pd 4d": 17, "Sn 5s": 2, "the rest": 8}, "states_at_the_fermi_level_per_eV_per_atom_of_its_element": {"Sr 4d": 0.25, "Pd 4d": 0.21, "Sn 5s": 0.02, "Sn 5p": 0.54}}, "ground_state": {"method": "r²SCAN", "program": "our DFT code", "energy_above_hull_meV_per_atom": 0, "magnetic_order": "none"}, "notes_on_the_results": {"notes": ["Within 1.5 eV of the Fermi level the density of states, per eV and atom and averaged over about 0.1 eV, is highest (0.75) at −0.70 eV. Within 1.5 eV of the Fermi level it is lowest (0.29) at +0.70 eV."]}, "run_times": {"this_property": ["Our DFT code, r²SCAN single point with density of states, 2 runs (28 atoms, 72 k-points, 440-point k-mesh for the density of states): 3.2 to 5.6 min each on 16 vCPUs (Intel Xeon).", "Of these, the runs added for the analysis of the shells (methods run: r²SCAN) used 51 vCPU-minutes.", "Of these, the runs added for the analysis of the Fermi level (methods run: r²SCAN) used 90 vCPU-minutes.", "A calculation may also rest on runs that weren't added for it."]}}